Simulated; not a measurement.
{"formula": "SrCa2PN", "space_group": "P4/mmm", "property": "point defect", "of": {"defect": "P vacancy"}, "method": {"name": "r²SCAN supercell at one k-point, searched from several starting structures in PBEsol, corrected for its size, and set against HSE06's band edges", "program": "VASP 6.6.1, with our DFT code for the band edges and the permittivity, and pydefect 0.10.1 for the correction", "known_error": "Seven anion vacancies' levels were 0.6 eV from measured ones on average; formation energies were 0.5 eV off for Schottky and Frenkel pairs, nearly all in halides, and a like calculation of neutral oxygen vacancies was 0.8 eV off."}, "caution": "Some of these results are doubtful; see the notes after them.", "structure": {"cell": {"a": 4.726, "c": 5.028}, "sites": [["Sr", "1a", 0, 0, 0], ["Ca", "2e", 0, 0.5, 0.5], ["P", "1c", 0.5, 0.5, 0], ["N", "1b", 0, 0, 0.5]], "relaxed_in": "r²SCAN", "starting_structure": "a calculated one from the Alexandria database"}, "values": {"stable_charges": null, "transition_levels": null, "formation_energy_with_fermi_level_at_valence_band_top_eV": null, "formation_energy_with_fermi_level_in_mid_gap_eV": null}, "ground_state": {"method": "r²SCAN", "program": "our DFT code", "energy_above_hull_meV_per_atom": 57, "magnetic_order": "none"}, "notes_on_the_results": {"notes": ["By its imaginary polar vibration the perfect crystal would distort at 0 K, and these numbers are for the undistorted form.", "Charges from +3 to +1 were calculated, in a supercell of 50 atoms whose images lie 10.7 Å apart. There, at one mean-value k-point, away from Γ, VASP relaxed three defect structures with PBEsol, and then, with r²SCAN, the best at each charge that the defect held. A relaxation stops, often at its first step in the second functional, once it is predicted to gain under 4 meV more in the first or 8 meV in the second, and that gain is counted. One that runs out of steps may have up to 50 meV left. The size correction (after Kumagai and Oba) uses a static permittivity taken as 36 to over 200 by axis. In our DFT code's perturbation theory with r²SCAN a polar vibration is imaginary, at 61i cm⁻¹, so the crystal has no static permittivity of its own, and that vibration is taken as real and very soft.", "The band edges are HSE06's, by our DFT code, 1.2 eV apart. Aligned by the mean electrostatic potential, HSE06's valence-band top lies 0.42 eV below r²SCAN's, and its conduction-band bottom 0.05 eV above r²SCAN's, whose gap is 0.71 eV with the supercell's settings. Unless it is said below, a deep level stays put while those edges move, so its depth changes by that edge's shift.", "The defect's levels aren't settled, since at a charge of +3 and +1 the whole cell rearranged. Started from the same rearrangement, the perfect supercell falls by 0.73 eV in PBEsol, so at the search's rough settings the crystal itself isn't stable.", "These further numbers aren't settled. States at a charge of +3 and +1 aren't counted, since the whole cell rearranged. If they are counted, then by r²SCAN's own states, at +3 and +1, (+3/+1) lies 0.34 eV above the valence-band top. A rearranged cell's energy may include the 0.73 eV that the perfect supercell gains too. The formation energy in mid-gap is then −0.52 eV, under the conditions of growth that favour the defect most.", "The remaining notes are on the crystal's structure and ground state.", "At its size, the gap in r²SCAN is typically 20 to 40% too narrow, by our tests, and can be under half the real one."]}, "run_times": {"this_property": ["Our DFT code, r²SCAN single point (5 atoms, 5×5×5 k-mesh): 5 s on 4 vCPUs (AMD EPYC).", "Our DFT code, HSE06 single point (5 atoms, 128 k-points): 17 s on 16 vCPUs (AMD EPYC).", "Our DFT code, r²SCAN single point with band energies (5 atoms, 216 k-points, bands at 4 k-points): 5 s on 4 vCPUs (AMD EPYC).", "Our DFT code, r²SCAN DFPT Γ-point phonons, permittivity and Born charges with their ground state (5 atoms, 320 k-points, further k-points of its own for the field's response): 25 s on 16 vCPUs (AMD EPYC).", "pydefect, finite-size charge corrections, 5 runs: 3 s each on 4 vCPUs (AMD EPYC), summing to 15 s.", "Its runs, timed or not, include those on the perfect crystal, and any on an element, but not those behind its hull of competing phases."]}}